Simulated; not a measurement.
{"formula": "CsKCo2Br8", "space_group": "P-1", "property": "altermagnetism and spin splitting", "method": {"name": "r²SCAN+U+rVV10 (U = 2.3 eV on Co)", "program": "dft", "known_error": "Its classing of a given order agreed with a second analysis for all 137 antiferromagnets in our tests, so it is as sure as the calculated order and structure."}, "notes": ["These values belong to the calculated collinear order, which may well not be the real one, and another order would have others.", "In the calculated order, spins are parallel out to 5.98 Å, and opposed in all of the Co–Co pairs at 6.12 Å and in half at 6.64 Å. The real crystal's pattern can be another.", "The remaining notes are on the crystal's structure and ground state.", "In our tests on five chlorides and bromides, the gap in r²SCAN with a U was up to 1.5 eV too narrow.", "r²SCAN+U+rVV10 can choose the wrong magnetic order, or give one to a crystal that really has none.", "With a U, an order of the d orbitals can distort a crystal far more than it really does."], "structure": {"cell": {"a": 6.881, "b": 6.968, "c": 10.527, "alpha": 90.04, "beta": 109.04, "gamma": 118.63}, "sites": [["Cs", "1a", 0, 0, 0], ["K", "1g", 0, 0.5, 0.5], ["Co", "2i", 0.4933, 0.7479, 0.2293], ["Br", "2i", 0.1113, 0.166, 0.6866], ["Br", "2i", 0.2619, 0.4374, 0.307], ["Br", "2i", 0.3242, 0.6621, 0.9928], ["Br", "2i", 0.4995, 0.0606, 0.3132]], "relaxed_in": "r²SCAN+U+rVV10 (U = 2.3 eV on Co)", "starting_structure": "a calculated one from the Alexandria database"}, "values": {"is_altermagnet": false, "largest_spin_moment_within_a_sphere_μB": 2.79}, "ground_state": {"method": "r²SCAN+U+rVV10", "program": "dft", "energy_above_hull_meV_per_atom": 127, "magnetic_order": "antiferromagnetic"}, "notes_on_the_results": {"notes": ["It isn't an altermagnet, since a translation takes one spin's atoms to the other's, which makes the two spins' bands the same at every k-point. None of the orders that were searched is one.", "The remaining notes are on the crystal's structure and ground state.", "The crystal's relaxation began in space group R-3 with 12 atoms in the primitive cell, and didn't keep that symmetry."]}}